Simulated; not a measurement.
{"formula": "Na2NiSe2", "space_group": "Cmc2_1", "property": "spin–orbit splittings at the band edges", "method": {"name": "r²SCAN with spin–orbit coupling", "program": "dft", "known_error": "In our tests on 11 semiconductors with no atom heavier than tellurium, r²SCAN's split-off energies were typically 5% under the measured ones (in Carrier and Wei, arXiv:cond-mat/0403409), while its gaps are usually too narrow, and its spin splittings have had only one test against measurement (Sakano et al., arXiv:1205.3005)."}, "notes": ["The bands, and so the gap, were made self-consistent with spin–orbit coupling, with no atom moved.", "Coordinates of k are in the reciprocal axes of the conventional cell."], "values": {"r²SCAN_gap_without_the_coupling_eV": 0.7, "r²SCAN_gap_with_the_coupling_eV": 0.69, "valence_top_at": "zone-boundary point k = (0, 1, 0)", "conduction_bottom_at": "near k = (0.24, 0.25, 0)", "valence_spin_splitting_meV": 0, "valence_spin_splitting_coefficient_α_eV_Å": "under 0.05", "conduction_spin_splitting_meV": 2}, "structure": {"cell": {"a": 3.518, "b": 10.75, "c": 11.211}, "sites": [["Na", "4a", 0, 0.0661, 0], ["Na", "4a", 0, 0.3246, 0.2161], ["Ni", "4a", 0, 0.3672, 0.8747], ["Se", "4a", 0, 0.0499, 0.2613], ["Se", "4a", 0, 0.2151, 0.4887]], "relaxed_in": "r²SCAN", "starting_structure": "a calculated one, made by putting other elements into a structure from the Materials Project or the Crystallography Open Database and relaxing it with the learned potential PET-OMat"}, "ground_state": {"method": "r²SCAN", "program": "dft", "energy_above_hull_meV_per_atom": 19, "magnetic_order": "none"}, "notes_on_the_results": {"notes": ["Without the coupling, neither edge is a threefold level that lies clear of the other bands, so no split-off energy is given.", "Spins at the valence edge: the band's two branches lie within 1 meV of each other. Near the zone-boundary point k = (0, 1, 0) they have no splitting that is linear in k, or one with a coefficient under 0.05 eV Å. The fit gives about 0.049, which is too small to be resolved here.", "Spins at the conduction edge: the band's two branches lie 1.8 meV apart. The edge is a valley away from the k-points at which time reversal makes them meet, so it has no linear coefficient.", "The remaining notes are on the crystal's structure and ground state.", "At its size, the gap in r²SCAN is typically 20 to 40% too narrow, by our tests, and can be under half the real one."]}, "run_times": {"this_property": ["r²SCAN+SOC single point with band energies (10 atoms, 80 k-points, with a search for the band edges over many further k-points): 23 s on 16 vCPUs (AMD EPYC)."]}}